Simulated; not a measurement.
{"formula": "Ba2Ca(BO3)2", "space_group": "R-3m", "property": "effective masses", "method": {"name": "r²SCAN without spin–orbit coupling or phonons, as the bare bands' conductivity masses, averaged over each edge's carriers at 300 K", "program": "The DFT code and BoltzTraP2 26.3.1", "known_error": "In our tests against HSE06 with spin–orbit coupling, r²SCAN's mean masses were 8% off for the electrons of 12 semiconductors and 13% off for the holes of nine, which were mostly too light."}, "notes": ["A carrier's mass is the harmonic mean over directions.", "The distance to the next band is the least at one k-point, among the states within 0.1 eV of the edge.", "The remaining notes are on the crystal's structure and ground state.", "The gap in r²SCAN is typically 20 to 30% too narrow, by our tests."], "caution": "The crystal's structure or ground state is in some doubt; see the notes after the results.", "values": {"electron_mass_mₑ": 0.56, "electron_masses_by_direction_mₑ": {"in the ab plane": 0.78, "along c": 0.35}, "electron_density_of_states_mass_mₑ": 0.58, "effective_density_of_conduction_states_at_300_K_per_cm3": 1.1e+19, "conduction_bottom_at": "Γ", "distance_to_the_next_conduction_band_eV": 0.22, "hole_mass_mₑ": 1.8, "hole_masses_by_direction_mₑ": {"in the ab plane": 1.3, "along c": 7.4}, "hole_density_of_states_mass_mₑ": 2.2, "effective_density_of_valence_states_at_300_K_per_cm3": 8e+19, "valence_top_at": "Γ", "distance_to_the_next_valence_band_eV": 0.12}, "structure": {"cell": {"a": 5.496, "c": 17.451}, "sites": [["Ba", "6c", 0, 0, 0.2198], ["Ca", "3a", 0, 0, 0], ["B", "6c", 0, 0, 0.4175], ["O", "18h", 0.1454, 0.8546, 0.5832]], "relaxed_in": "r²SCAN", "starting_structure": "a calculated one from the Open Quantum Materials Database"}, "ground_state": {"method": "r²SCAN", "program": "dft", "energy_above_hull_meV_per_atom": 5, "magnetic_order": "none"}, "notes_on_the_results": {"notes": ["The remaining notes are on the crystal's structure and ground state.", "The crystal lies 5 meV per atom above another structure of this formula, a measured one (COD 1510656) in space group C2/m."]}, "run_times": {"this_property": ["r²SCAN single point with band energies, 3 runs (11 atoms, 108 k-points): from 10 s (bands at 49 k-points) to 16 s (bands at 98 k-points) on 4 vCPUs (AMD EPYC), summing to 42 s.", "r²SCAN single point with band energies, 2 runs (11 atoms, 108 k-points, bands at 320 k-points): 6 to 7 s each on 16 vCPUs (AMD EPYC).", "BoltzTraP2, band interpolation and Boltzmann transport (11 atoms, 5 bands, 233 irreducible k-points): 4 s on 4 vCPUs (Intel Xeon).", "Together these used 6.5 vCPU-minutes."]}}